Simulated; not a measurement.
{"formula": "YGaSn", "space_group": "P3m1", "property": "Bader charges", "method": {"name": "r²SCAN, with Bader's analysis of the density", "program": "our DFT code", "known_error": "In our tests on over 100 crystals, our DFT code's and VASP's mean charges of an element differed by 0.01 e in the median, and by about 0.3 e at most, in perchlorates, where our DFT code's match a calculation with all the electrons."}, "notes": ["A Bader charge is not an oxidation state: in a salt it's usually smaller, and in an alloy it also counts how the atoms share the space.", "Our own script averages the atoms' charges, and gives any maximum of the density on a bond between two like atoms of a non-metal or metalloid to those atoms.", "Electrons between the atoms, as in an electride, count as an atom's unless the density has a maximum there.", "The values leave out spin–orbit coupling."], "values": {"mean_charges_e": {"Y": 1.59, "Ga": -0.7, "Sn": -0.89}, "mean_basin_volumes_Å3": {"Y": 17.6, "Ga": 23.6, "Sn": 31.9}}, "structure": {"cell": {"a": 4.332, "c": 4.491}, "sites": [["Y", "1a", 0, 0, 0], ["Ga", "1b", "1/3", "2/3", 0.3404], ["Sn", "1c", "2/3", "1/3", 0.5623]], "relaxed_in": "r²SCAN", "starting_structure": "a calculated one from the Alexandria database"}, "ground_state": {"method": "r²SCAN", "program": "our DFT code", "energy_above_hull_meV_per_atom": 81, "magnetic_order": "none"}, "run_times": {"this_property": ["Our DFT code, r²SCAN single point with Bader charges (3 atoms, 15×15×15 k-mesh): 38 s on 4 vCPUs (Intel Xeon)."]}}